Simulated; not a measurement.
{"formula": "Ca5In2Sb", "space_group": "I4/mcm", "property": "electric field gradients and quadrupole couplings", "method": {"name": "r²SCAN", "program": "dft", "known_error": "These runs use the DFT code's usual PAW data, as the ground state did."}, "notes": ["The gradients are for atoms at rest. Vzz is the tensor's principal value of largest size. A coupling is the size of eQVzz/h, for the isotope's tabulated quadrupole moment Q (Stone, IAEA, INDC(NDS)-0833, 2021). A site's number counts its element's sites in the structure's order.", "Spin–orbit coupling is left out, which can move the gradients at and beside In and Sb. In our tests it moved some heavy elements' by next to nothing, and Bi's in Bi₂Se₃ by over half.", "The gradients are those of the magnetic state, whose order, uneven filling of the orbitals or slight distortion can give a site a gradient or an asymmetry that the structure's symmetry forbids. Where it makes a site's atoms differ, the largest is given. An NQR line leaves out the hyperfine field of that order, which would split it."], "caution": "Some of these results are doubtful; see the notes after them.", "values": {"sites": {"Ca1": {"Vzz_1e21_V_per_m2": 3.11, "asymmetry": 0.0, "isotope": "43Ca", "quadrupole_coupling_size_MHz": 3.07, "highest_NQR_line_MHz": 0.658}, "Ca2": {"Vzz_1e21_V_per_m2": -0.96, "asymmetry": 0.86, "isotope": "43Ca", "quadrupole_coupling_size_MHz": 0.945, "highest_NQR_line_MHz": 0.186}, "In": {"Vzz_1e21_V_per_m2": 6.07, "asymmetry": 0.15, "isotope": "115In", "quadrupole_coupling_size_MHz": 113, "highest_NQR_line_MHz": 18.9}, "Sb": {"Vzz_1e21_V_per_m2": -3.04, "asymmetry": 0.0, "Vzz_axis": "along c (towards a neighbouring Ca)", "isotope": "121Sb", "quadrupole_coupling_size_MHz": 39.9, "highest_NQR_line_MHz": 12.0}}}, "structure": {"cell": {"a": 8.382, "c": 14.459}, "sites": [["Ca", "4c", 0, 0, 0], ["Ca", "16l", 0.1705, 0.6705, 0.1443], ["In", "8h", 0.3769, 0.8769, 0], ["Sb", "4a", 0, 0, 0.25]], "relaxed_in": "r²SCAN", "starting_structure": "a calculated one from the Alexandria database"}, "ground_state": {"method": "r²SCAN", "program": "dft", "energy_above_hull_meV_per_atom": 59, "magnetic_order": "ferromagnetic"}, "notes_on_the_results": {"notes": ["At Ca1, Ca2 and In, a coarser mesh of k-points may change the gradient by up to a quarter, or by 0.04 × 10²¹ V/m² where it is small.", "Where the asymmetry is near 1, Vzz's sign and axis say little.", "The remaining notes are on the crystal's structure and ground state.", "DFT often gives a metal weak moments that the real one lacks, so this one's may not be real."]}, "run_times": {"this_property": ["r²SCAN single point with electric field gradients (16 atoms, 432 k-points, spin-polarised): 41 s on 16 vCPUs (Intel Xeon).", "r²SCAN single point with electric field gradients on a coarser k-mesh as a check (16 atoms, 200 k-points, spin-polarised): 2.0 min on 4 vCPUs (Intel Xeon).", "Together these used 19 vCPU-minutes."]}}